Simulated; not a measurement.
{"formula": "ZrMnNi", "space_group": "Imma", "property": "magnetocrystalline anisotropy and orbital moments", "method": {"name": "r²SCAN with spin–orbit coupling, in the projected form, by second variation, summed by tetrahedra, without the spins' canting", "program": "dft", "known_error": "On 20 ferromagnetic metals in our tests, given their measured structures and orders, it had the measured easy direction for 16 and the anisotropy constant within a factor of two for 10, but another order can reverse its sign. r²SCAN has no unique form for spins that can tilt. On 60 random magnets with small cells, in the DFT code but with smearing, older PAW data and coarser k-meshes, the spin–orbit part in its multicollinear form, which we trust less, differed from the projected form's by a median of 21%, and had the other sign for 6."}, "notes": ["The anisotropy field is 2K/M, the magnetic hardness is √(K/μ₀M²), and the bound on the energy product is for a coercivity as large as that field.", "The anisotropy is for 0 K, and includes the dipolar energy. We haven't tested the orbital moments against measurements.", "The remaining notes are on the crystal's structure and ground state.", "r²SCAN can give a metal moments that are too large, or that the real one lacks, and can choose the wrong order.", "r²SCAN's large moments on Mn made several metals' volumes over 5% too large in our tests."], "caution": "Some of these results are doubtful; see the notes after them.", "structure": {"cell": {"a": 5.054, "b": 5.158, "c": 7.013}, "sites": [["Zr", "4e", 0, 0.25, 0.6232], ["Mn", "4a", 0, 0, 0], ["Ni", "4c", 0.25, 0.25, 0.25]], "relaxed_in": "r²SCAN", "starting_structure": "a calculated one from the Alexandria database"}, "values": {"anisotropy_constant_MJ_per_m3": 0.28, "anisotropy_energy_meV_per_magnetic_atom": 0.079, "easy_axis": "b", "hard_axis": "c", "direction_is_clear_of_the_k_point_error": true, "anisotropy_field_T": 0.99, "magnetic_hardness_parameter": 0.84, "bound_on_the_energy_product_kJ_per_m3": 98, "spin_magnetisation_T": 0.7, "orbital_moments_μB": {"spins along b": {"Zr": -0.025, "Mn": 0.012, "Ni": 0.034}, "spins along a": {"Zr": -0.021, "Mn": 0.009, "Ni": 0.033}}}, "ground_state": {"method": "r²SCAN", "program": "dft", "energy_above_hull_meV_per_atom": 5, "magnetic_order": "ferrimagnetic"}, "notes_on_the_results": {"notes": ["Spin–orbit coupling is added to the collinear state by second variation. In r²SCAN the spin moments within atomic spheres are Zr −0.62, Mn 3.27, Ni 0.50 μB. The magnetic atoms are taken to be those of Mn.", "The easiest direction is b. Spins along a cost 0.079 meV per magnetic atom more, and along c, the hardest, 0.097. The barrier between the first two is K = 0.277 MJ/m³, to within about 0.016 from the k-points and how they are summed.", "In meV per magnetic atom, the energy along a less that along b is made of −0.035 from spin–orbit coupling in second variation with smearing, +0.003 from removing the smearing and +0.111 from the dipolar fields between the atoms (without a sample's shape). Half the change in each element's spin–orbit energy is Zr −0.147, Mn +0.055, Ni +0.056. That splits what two elements cause together equally between them, and would add up to the first part if second order were exact.", "Orbital moments are means over a site's atoms, projected on orthogonalised (Löwdin) atomic orbitals, in second variation, and positive where parallel to the atom's spin.", "The elements' parts nearly cancel, so second variation may be far off a self-consistent result.", "The dipolar part is summed over the spin density of the run without spin–orbit coupling. It leaves out each atom's field on itself, taking an atom to be all the points that lie nearest to it.", "In its projected form, r²SCAN sees the spin density only along the direction that is being tested, so a tilt of the spins away from that direction has no exchange field. Symmetry lets the spins cant when they lie along some of these directions. The projected form leaves out the energy of that canting, which can exceed the whole anisotropy, and reverse its sign.", "The finest k-mesh has 3,456 points. The directions' energies are summed on it by tetrahedra, which have no smearing but converge more slowly with the k-mesh. The density, the spin and orbital moments and the elements' shares have a Gaussian smearing of 0.1 eV. The PAW data and the cutoff, of 528 eV, are the defaults of the DFT code.", "The remaining notes are on the crystal's structure and ground state.", "Learned potentials relaxed some other structures of this formula and put them higher, and DFT didn't calculate them, so one may still be lower."]}, "run_times": {"this_property": ["r²SCAN single point (6 atoms, 432 k-points, spin-polarised): 23 s on 4 vCPUs (Intel Xeon).", "NumPy and SciPy, dipolar sum over the spin density: 3 s on 4 vCPUs (Intel Xeon).", "r²SCAN single point with force-theorem magnetic anisotropy, continued from the converged state (6 atoms, 432 k-points, 3,456-point k-mesh for the non-self-consistent bands, spin-polarised): 4.8 min on 4 vCPUs (Intel Xeon).", "Together these used 21 vCPU-minutes."]}}